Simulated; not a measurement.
{"series": "Adatoms on Cu(100) with Pt in a quarter of its top layer", "what_changes": "the adatom", "about": "These values are gathered from the members' own records, and the series may have further members that aren't given here. A pair of members is compared in the methods that have both. The methods disagree on it if two put it in opposite orders, each by more than any stated margin, and it's otherwise too close to tell if one is within that margin. Signs are counted likewise. A percentage is null where the mean size is within the margin. Agreement between methods doesn't show that they're right.", "quantities": [{"quantity": "barrier for hopping, in the easiest direction, in eV", "methods_and_checks": ["Plane-wave PAW in the DFT code. Sites and paths were searched on a learned potential that was corrected to each member's first method, and were converged in every semilocal one, while any hybrid's values are single points. A barrier for hopping is the highest saddle on the lowest route that was found from the adatom's lowest site to a copy of it, less that site's energy. On flat faces, mostly of metals, r²SCAN+rVV10's barriers have a median error of 26% against 87 measurements, which misses our mark of 20%. No strained, capped, alloyed or partly covered metal was among them."], "members": [{"member": "Co", "r²SCAN+rVV10": 0.654, "PBEsol": 0.8, "RPBE": 0.677}, {"member": "Cu", "r²SCAN+rVV10": 0.606, "PBEsol": 0.624, "RPBE": 0.563}, {"member": "Mo", "note": "Its own record lists a doubt.", "r²SCAN+rVV10": 0.519, "PBEsol": 0.707, "RPBE": 0.629}, {"member": "Ru", "note": "Its own record lists a doubt, and the adatom is only metastable on the surface.", "r²SCAN+rVV10": 0.772, "PBEsol": 0.952, "RPBE": 0.817}, {"member": "W", "note": "Its own record lists a doubt, and the adatom is only metastable on the surface. A rearranged structure has an adsorption energy of -5.53 eV in r²SCAN+rVV10.", "r²SCAN+rVV10": 0.763, "PBEsol": 0.961, "RPBE": 0.746}], "agreement": {"margin": 0.02, "all methods": {"on_each_member's_sign": {"agree": 5, "disagree": 0}, "on_each_pair's_order": {"agree": 8, "disagree": 1, "too_close_to_tell": 1}}, "PBEsol against r²SCAN+rVV10": {"on_each_member's_sign": {"agree": 5, "disagree": 0}, "on_each_pair's_order": {"agree": 8, "disagree": 1, "too_close_to_tell": 1}, "mean_difference": 0.146, "mean_absolute_difference_as_percent_of_the_mean_size": 22.0, "mean_absolute_difference_in_changes_between_members_as_percent_of_their_mean_size": 60.6}, "RPBE against r²SCAN+rVV10": {"on_each_member's_sign": {"agree": 5, "disagree": 0}, "on_each_pair's_order": {"agree": 8, "disagree": 1, "too_close_to_tell": 1}, "mean_difference": 0.0236, "mean_absolute_difference_as_percent_of_the_mean_size": 7.2, "mean_absolute_difference_in_changes_between_members_as_percent_of_their_mean_size": 55.5}}}, {"quantity": "barrier for exchange with a surface atom, in eV", "methods_and_checks": ["Plane-wave PAW in the DFT code. Sites and paths were searched on a learned potential that was corrected to each member's first method, and were converged in every semilocal one, while any hybrid's values are single points. In an exchange the adatom takes a surface atom's place, and that atom becomes the adatom. On flat faces, mostly of metals, r²SCAN+rVV10's barriers have a median error of 26% against 87 measurements, which misses our mark of 20%. No strained, capped, alloyed or partly covered metal was among them."], "members": [{"member": "Co", "r²SCAN+rVV10": 0.987, "PBEsol": 0.939, "RPBE": 0.768}, {"member": "Ru", "note": "Its own record lists a doubt, and the adatom is only metastable on the surface.", "RPBE": 0.687}, {"member": "W", "note": "Its own record lists a doubt, and the adatom is only metastable on the surface. A rearranged structure has an adsorption energy of -5.53 eV in r²SCAN+rVV10.", "RPBE": 0.392}]}, {"quantity": "adsorption energy, in eV", "methods_and_checks": ["Plane-wave PAW in the DFT code. Sites and paths were searched on a learned potential that was corrected to each member's first method, and were converged in every semilocal one, while any hybrid's values are single points. An adsorption energy is from the clean slab and the free atom, and is negative where the atom binds. Against 26 measured adsorption energies of metal atoms, nearly all on metals, r²SCAN+rVV10's median error is 26% (0.53 eV; always guessing the measured median gives 15%), and it binds too strongly in 21. That misses our mark of 10%."], "members": [{"member": "Co", "r²SCAN+rVV10": -3.611, "PBEsol": -3.92, "RPBE": -2.819}, {"member": "Cu", "r²SCAN+rVV10": -3.516, "PBEsol": -3.47, "RPBE": -2.593}, {"member": "Mo", "note": "Its own record lists a doubt.", "r²SCAN+rVV10": -3.015, "PBEsol": -3.618, "RPBE": -2.547}, {"member": "Ru", "note": "Its own record lists a doubt, and the adatom is only metastable on the surface.", "r²SCAN+rVV10": -4.032, "PBEsol": -4.671, "RPBE": -3.337}, {"member": "W", "note": "Its own record lists a doubt, and the adatom is only metastable on the surface. A rearranged structure has an adsorption energy of -5.53 eV in r²SCAN+rVV10.", "r²SCAN+rVV10": -4.054, "PBEsol": -4.799, "RPBE": -3.535}], "agreement": {"margin": 0.02, "all methods": {"on_each_member's_sign": {"agree": 5, "disagree": 0}, "on_each_pair's_order": {"agree": 9, "disagree": 1}}, "PBEsol against r²SCAN+rVV10": {"on_each_member's_sign": {"agree": 5, "disagree": 0}, "on_each_pair's_order": {"agree": 9, "disagree": 1}, "mean_difference": -0.45, "mean_absolute_difference_as_percent_of_the_mean_size": 12.8, "mean_absolute_difference_in_changes_between_members_as_percent_of_their_mean_size": 73.7}, "RPBE against r²SCAN+rVV10": {"on_each_member's_sign": {"agree": 5, "disagree": 0}, "on_each_pair's_order": {"agree": 10, "disagree": 0}, "mean_difference": 0.679, "mean_absolute_difference_as_percent_of_the_mean_size": 18.6, "mean_absolute_difference_in_changes_between_members_as_percent_of_their_mean_size": 45.6}}}]}